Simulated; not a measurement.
{"material": "A free film of layered hexagonal (P6₃/mmc) AlN with (0001) faces, 6 layers of cations thick, at its crystal's own lattice, bare", "series": ["A free film of layered hexagonal (P6₃/mmc) AlN with (0001) faces, at its crystal's own lattice, bare. What changes is the thickness.", "A free film of a compound in the phase layered hexagonal (P6₃/mmc) with (0001) faces, 6 layers of cations thick, at its crystal's own lattice, bare. What changes is the compound."], "method": "Plane-wave PAW DFT in VASP 6.6.1, with static nuclei and a 600 eV cutoff, on a neutral periodic film of Al6N6 with 14 Å of vacuum and a dipole correction. It was cut from the crystal's r²SCAN+rVV10 structure (indexed on a cell of 3.288, 3.288 and 4.123 Å at 90.0°, 90.0° and 120.0°), with a face of 3.288 × 3.288 Å at 60.0°. Energies are on a 5×5 k-mesh. Levels are on a 4×4 one with Γ, which can miss a band's edge, and so are HSE06's energies, as differences from r²SCAN+rVV10's. One-shot HSE06 is HSE06's energy and levels on r²SCAN+rVV10's orbitals, without self-consistency. There is no vibrational energy, substrate or electrode. The learned potential PET-MAD, with an electrostatic term of ours, relaxed 114 arrangements of a face on 1 cut between the layers of cations, with the inside held, and then 10 whole films. With its steps, r²SCAN+rVV10 relaxed 1 structure. No larger cell was searched, and no other phase unless the film fell into it. Every atom was free, with no symmetry. The other functionals' values are single points on that structure and on its crystal's. By our own marks, a film keeps its phase if at most a twentieth of its middle layers' bonds break, as few are new, and as vectors they lie within 0.28 Å of the crystal's on average. A bond that moves by over 1.2 Å counts as broken.", "known_errors": ["r²SCAN+rVV10's bare surface energies, as means over Wulff shapes, against 17 measured on oxides, nearly all by calorimetry on powders: 28% off on average (our mark is 25%), and 7 are too large in size; the changes between them are 79% off (mark 50%), and 37 of 49 go the right way. This missed our marks. The measurements disagree too: monoclinic ZrO2 has 3.45 J/m² by its heat of solution (Radha et al., 2009), and 1.93 by that of adsorbing water (Drazin and Castro, 2015).", "r²SCAN+rVV10's shifts of the outer atoms, against 18 from diffraction on TiO2, Al2O3, MgO and ZnO: 64% off on average (our mark is 40%), and 12 are too large in size; 16 of 18 have the right sign. This missed our marks.", "The crystals' ionisation energies in HSE06, one-shot or self-consistent, against 9 from photoemission on oxides and GaN: 7% off on average (our mark is 10%), and 3 are too large in size; the changes between them are 71% off (mark 50%), and 24 of 27 go the right way. This missed our marks.", "A search with twice the effort, from another seed, found a lower form, by over 0.02 J/m², in 0 of 40 bare films that keep their phase. The largest gain was 0.00 J/m², or 0% of their mean surface energy.", "The records give the forms so found, but a film with no such start may have missed as much.", "In PBEsol, Quantum ESPRESSO's energies for each area differ from VASP's by 1.1% on average, in 82 of our bare films.", "On average over the 39 of our bare AlN films that had both, one-shot HSE06 differs from self-consistent HSE06 by 0.2% in the energy for each area, +0.12 eV (+1.9%) in the ionisation energy and +0.01 eV (+0.3%) in the gap."], "thickness_at_the_crystal's_density_nm": 1.24, "r²SCAN+rVV10_phase": "Of the 20 bonds that its middle has as cut, it has broken 0, and it has made 0 new. As vectors they lie 0.01 Å from the crystal's. The coordination there is 4.7. So it keeps its phase.", "energies": {"about": "The film's energy over that of its crystal, for the area of its two faces, so it's their mean.", "surface_energy_J_per_m2": {"r²SCAN+rVV10": 1.176, "r²SCAN": 0.962, "PBEsol": 0.956, "LDA": 1.114, "one-shot HSE06": 0.886, "HSE06": 0.885, "spread_as_percent_of_the_main_value": 25}, "the_compound's_usual_phase": "wurtzite (P6₃mc)", "the_film's_energy_over_that_phase's_crystal_meV_per_cation": {"r²SCAN+rVV10": 441.0, "r²SCAN": 409.3, "PBEsol": 369.8, "LDA": 394.9, "one-shot HSE06": 400.0, "HSE06": 400.1}, "its_own_crystal's_part_of_that_meV_per_cation": {"r²SCAN+rVV10": 211.8, "r²SCAN": 221.8, "PBEsol": 183.6, "LDA": 177.8, "one-shot HSE06": 227.3, "HSE06": 227.8}}, "r²SCAN+rVV10_stress": {"about": "The film's stress beyond its crystal's, as the mean of its two faces. It's positive where a face would shrink, and x is along the cell's first axis.", "surface_stress_N_per_m": {"xx": 4.59, "yy": 4.59, "xy": 0.0}}, "levels_eV": {"the_top's_vacuum_over_the_bottom's": {"r²SCAN+rVV10": 0.0, "r²SCAN": 0.0, "PBEsol": 0.0, "LDA": 0.0, "HSE06": 0.0}, "about_the_edges": "Against the vacuum beside each face. The film's own edges are its last filled and first empty levels, wherever in the film they lie. The crystal's edges are those of the bulk, placed by the mean potential at the middle layers' cations, so they leave out surface states and confinement.", "the_film's_own_edges": {"r²SCAN+rVV10": {"top": {"ionisation_energy": 5.59, "electron_affinity": 1.59}, "bottom": {"ionisation_energy": 5.59, "electron_affinity": 1.59}, "gap": 4.0}, "one-shot HSE06": {"top": {"ionisation_energy": 6.14, "electron_affinity": 1.49}, "bottom": {"ionisation_energy": 6.14, "electron_affinity": 1.49}, "gap": 4.65}, "HSE06": {"top": {"ionisation_energy": 6.02, "electron_affinity": 1.39}, "bottom": {"ionisation_energy": 6.02, "electron_affinity": 1.39}, "gap": 4.63}}, "the_crystal's_edges": {"r²SCAN+rVV10": {"top": {"ionisation_energy": 5.02, "electron_affinity": 0.97}, "bottom": {"ionisation_energy": 5.03, "electron_affinity": 0.97}, "gap": 4.06}, "one-shot HSE06": {"top": {"ionisation_energy": 5.58, "electron_affinity": 0.84}, "bottom": {"ionisation_energy": 5.58, "electron_affinity": 0.84}, "gap": 4.74}, "HSE06": {"top": {"ionisation_energy": 5.46, "electron_affinity": 0.66}, "bottom": {"ionisation_energy": 5.46, "electron_affinity": 0.66}, "gap": 4.8}}}, "r²SCAN+rVV10_structure": {"about": "Coordinations are Hoppe's effective ones, with their weighted bond lengths. An anion's charge is Bader's, with its hydrogens'. A face's anions are those down to 1.2 Å under its outer layer of cations.", "space_group_within_0.05_A": "P-3m1", "its_cut_leaves_two_like_faces": true, "the_crystal": {"coordination": 4.7, "bond_A": 1.943, "bader_charge_e": 2.45, "anions": ["2 N on 5 cations at 1.96 Å, -2.45 e"]}, "layers_of_cations_from_the_top": {"coordination": [3.9, 4.6, 4.7, 4.7, 4.6, 3.9], "bond_A": [1.922, 1.946, 1.943, 1.943, 1.946, 1.922], "bader_charge_e": [2.41, 2.44, 2.45, 2.45, 2.44, 2.41]}, "spacings_between_them_A": [2.002, 2.074, 2.06, 2.074, 2.002], "their_changes_from_the_crystal's_percent": [-2.9, 0.6, -0.1, 0.6, -2.9], "each_face's_anions_and_any_foreign_ones_inside": {"top": ["1 N on 4 cations at 1.95 Å, -2.40 e"], "bottom": ["1 N on 4 cations at 1.95 Å, -2.40 e"]}, "cell_A": [[3.288, 0.0, 0.0], [1.644, 2.848, 0.0], [0.0, 0.0, 24.4]], "fractional_positions": {"N": "0.3353 0.3380 0.7130; 0.6686 0.6713 0.6265; 0.3352 0.3379 0.5423; 0.6685 0.6712 0.4577; 0.3351 0.3378 0.3735; 0.6685 0.6712 0.2870", "Al": "0.6686 0.6713 0.7092; 0.3353 0.3379 0.6272; 0.6685 0.6712 0.5422; 0.3352 0.3378 0.4578; 0.6684 0.6712 0.3728; 0.3352 0.3379 0.2908"}}, "run_times": ["a crystal's r²SCAN+rVV10 relaxation in VASP, with steps from PET-MAD, 2 runs (4 atoms): 147 to 162 s each on 8 vCPUs (AMD EPYC).", "a search of the faces with the learned potential PET-MAD, 2 runs (12 atoms): 70 to 79 s each on 16 vCPUs (AMD EPYC, Intel Xeon).", "a film's r²SCAN+rVV10 relaxation in VASP, with steps from PET-MAD (12 atoms): 368 s on 8 vCPUs (AMD EPYC).", "a film's single points in VASP, in r²SCAN+rVV10, r²SCAN, PBEsol and the LDA, with Bader's charges by critic2 (12 atoms): 372 s on 8 vCPUs (AMD EPYC).", "a film's one-shot HSE06 single point in VASP, after one in r²SCAN+rVV10 (12 atoms): 127 s on 8 vCPUs (AMD EPYC).", "a film's HSE06 single point in VASP, after one in r²SCAN+rVV10 (12 atoms): 240 s on 16 vCPUs (AMD EPYC).", "a crystal's single points in VASP, in r²SCAN+rVV10, r²SCAN, PBEsol and the LDA, with Bader's charges by critic2, 3 runs (4 atoms): 115 to 229 s each on 8 vCPUs (AMD EPYC).", "a crystal's one-shot HSE06 single point in VASP, after one in r²SCAN+rVV10, 3 runs (4 atoms): 44 to 73 s each on 8 vCPUs (AMD EPYC).", "a crystal's HSE06 single point in VASP, after one in r²SCAN+rVV10, 2 runs (4 atoms): 119 to 232 s each on 16 vCPUs (AMD EPYC, Intel Xeon).", "a crystal's HSE06 single point in VASP, after one in r²SCAN+rVV10 (4 atoms): 219 s on 32 vCPUs (AMD EPYC)."]}